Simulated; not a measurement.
{"formula": "CaRhIrGa2", "space_group": "P4/nmm", "property": "optical response and colour of a metal", "method": {"name": "r²SCAN", "program": "dft", "known_error": "In our tests on 21 metals, its reflectance near 633 nm missed the measured one by 4 percentage points in the median, but by 19 to 28 in copper, TiN and AuAl₂, and in an earlier test by 38 in VN."}, "notes": ["The spectrum is that of independent particles, without local fields or spin–orbit coupling. The free electrons' damping isn't calculated, but taken as 0.1 eV. The transitions between bands are smeared by 0.1 eV, and their lifetimes, which would smooth peaks and dips, are left out.", "A reflectance is a flat surface's at normal incidence, and the colour is that of its mirror reflection in daylight. They and ε are means over polarisations. The film is free-standing and has that mean ε, and the sunlight is AM1.5G. The sphere is far smaller than the wavelength, and a value for a range is a mean over photon energy.", "The lowest plasmon is taken as the first energy at which ε₁ rises through zero with an ε₂ under 2, or under 5 if that zero is sharp. The strongest peak of energy loss can lie far higher. Over 8 eV ε₁ often grazes zero, so the plasmon can be many eV wide, and another zero could have counted. Its energy hasn't been tested against measurement."], "values": {"unscreened_plasma_energy_of_free_electrons_eV": 3.91, "least_unscreened_plasma_energy_over_polarisations_eV": 2.88, "polarisation_of_plasmon_and_onset": "across c", "lowest_plasmon_eV": 13.53, "interband_onset_eV": null, "reflectance_percent": {"450 nm": 58, "550 nm": 61, "633 nm": 62, "650 nm": 62}, "permittivity_at_633_nm": {"ε1": -6.9, "ε2": 24}, "interband_ε2": {"0.5 eV": 68, "0.75 eV": 52, "1 eV": 30, "1.25 eV": 25, "1.5 eV": 31, "2 eV": 22, "3 eV": 10, "5 eV": 4.5}, "plasmonic_quality_−ε1/ε2_at_633_nm": 0.3, "colour_CIELAB": {"L*": 82, "a*": 0, "b*": 3, "C*": 3}, "sunlight_absorbed_by_an_opaque_piece_percent": 38, "daylight_through_a_10_nm_film_percent": 22, "width_of_hyperbolic_range_eV": 0.0, "absorption_of_a_small_sphere_in_water_um2_per_um3": {"400 to 700 nm": 17, "700 to 1350 nm": 4.9}, "mean_interband_ε2_from_800_to_2500_nm": 38}, "structure": {"origin_choice": 2, "cell": {"a": 4.261, "c": 9.978}, "sites": [["Ca", "2c", 0.25, 0.25, 0.24], ["Rh", "2a", 0.75, 0.25, 0], ["Ir", "2c", 0.25, 0.25, 0.6302], ["Ga", "2b", 0.75, 0.25, 0.5], ["Ga", "2c", 0.25, 0.25, 0.8771]], "relaxed_in": "r²SCAN", "starting_structure": "a calculated one from the Open Quantum Materials Database"}, "ground_state": {"method": "r²SCAN", "program": "dft", "energy_above_hull_meV_per_atom": 0, "magnetic_order": "none"}, "notes_on_the_results": {"notes": ["The free electrons' plasma energy is 3.91 eV (4.3 across c and 2.9 along c). The plasmon is given for light polarised across c, where the crystal conducts best. That polarisation's ε₁ first rises through zero at 1.26 eV, but with an ε₂ of 20 that is too damped to count as a plasmon. The lowest zero that is sharp, or has little loss, is the plasmon at 13.53 eV.", "For light polarised across c, the ε₂ of the transitions between bands is already over 1 at 0.3 eV, the lowest energy that is looked at, so no onset is given. A clear window, in which it stays under 1 just above the plasmon, is looked for only where the plasmon lies under 5 eV.", "The absorption of a small sphere of it in water has no strong, clear peak between 0.5 and 5 eV, but rises to 85 μm² per μm³ by 5 eV. The sphere's plasmon needs ε₁ near −3.5 and a small ε₂.", "From 5.42 eV to 6.64 eV, ε₁ is negative for one polarisation and positive for another, and that is the widest of several such stretches. But to count as hyperbolic it has to be larger in size than ε₂ in both, and no such range is 0.05 eV wide. Within that stretch it comes nearest at 5.80 eV, where ε is 0.96 + 3.7i across c and −1.0 + 3.8i along c."]}, "run_times": {"this_property": ["r²SCAN single point with independent-particle optics (10 atoms, 294 k-points, 147-point k-mesh for the optics, 156 bands, k·p interpolation between the k-points): 83 s on 4 vCPUs (AMD EPYC)."]}}